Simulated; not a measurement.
{"formula": "MnCl2", "space_group": "P-3m1", "property": "band gap", "method": {"name": "HSE06, without phonons or spin–orbit coupling", "program": "dft"}, "notes": ["Whether the gap is direct is judged in the zone of the magnetic cell, which is twice as large as the crystal's primitive cell and folds its bands.", "Excitations within a partly filled d shell can absorb light far below this gap.", "The remaining notes are on the crystal's structure and ground state.", "r²SCAN+U+rVV10 can choose the wrong magnetic order, or give one to a crystal that really has none."], "values": {"band_gap_eV": 4.66, "gap_type": "indirect", "least_direct_gap_eV": 4.77, "sizes_of_the_largest_moments_within_atomic_spheres_μB": {"Mn": 4.51}}, "structure": {"cell": {"a": 3.69, "c": 5.805}, "sites": [["Mn", "1a", 0, 0, 0], ["Cl", "2d", "1/3", "2/3", 0.2397]], "relaxed_in": "r²SCAN+U+rVV10 (U = 1.7 eV on Mn)", "starting_structure": "a calculated one from the Alexandria database"}, "ground_state": {"method": "r²SCAN+U+rVV10", "program": "dft", "energy_above_hull_meV_per_atom": 0, "band_gap_eV": 3.91, "magnetic_order": "antiferromagnetic"}, "notes_on_the_results": {"on_the_method": {"known_error": "We have no test on such salts of divalent manganese, and in our tests on ten ionic halides without moments, to which it gave 4 to 6 eV, HSE06 was 1.1 to 2.6 eV narrower than the measured band gap."}}, "run_times": {"this_property": ["HSE06 single point with band energies (6 atoms, 50 k-points, bands at 5 k-points, spin-polarised): 38 s on 16 vCPUs (Intel Xeon)."]}}